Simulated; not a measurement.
{"material": "monolayer h-BN on Cr(100)", "family": "monolayer boron nitride on conductors", "design": {"channel": "h-BN", "contact": "Cr", "face": "(100)"}, "system": "monolayer h-BN on Cr(100)", "channel": "h-BN", "contact": "Cr", "contact_structure": "bcc", "contact_face": "(100)", "method": "One unstrained sheet on a slab of the contact, relaxed in r²SCAN+rVV10 by our DFT code, with 0.1 eV of Gaussian smearing, from a structure that the learned potential PET-MAD had chosen and relaxed. The free sheet's HSE06 band edges, with spin–orbit shifts from r²SCAN in VASP, are placed by the electrostatic potential at the sheet's innermost atoms. The values are the cells' weighted mean.", "check_against_measurements": {"summary": "Against published spectra on nine clean conductors (graphite, and faces of Cu, Ni, Pt, Ir, Rh and Ru, such as those of Fernandez et al.), the hole barriers were all too low, by 0.49 eV on average. The change from one contact to another was 0.40 eV off (root mean square), against 0.93 for predicting no change, or 0.39 against 0.52 without Ni. Rh counts at the upper of its two bands, and Ru at an upper band that was read by eye from a figure of Brugger et al. (2008). With the value that they state, the change is 1.14 eV off, against 1.44. A tenth measured contact gave no result. The other properties, the metallic compounds and the layered conductors but graphite weren't compared. These figures are from single relaxations, with no second start close to the contact.", "properties": {"hole barrier": {"bar": "missed, with an error in a change of 1.14 eV if Ru counts at its source's own value, against a bar of 0.40 and 1.44 for predicting no change, though the least resolved change rests on the 0.40 eV that its upper band gives", "least_change_taken_as_resolved": "0.4 eV"}}}, "known_limit": "A grown sheet's large moiré, with its tightly and loosely bound regions, isn't represented. Free h-BN's calculated conduction edge lies at Γ and near the vacuum level, so it is probably a diffuse state outside the sheet, which a contact would move. It was shifted rigidly all the same. The barrier to the sheet's own band at K is about 0.5 eV higher.", "limits": "This is an ideal, clean and static contact to an undoped sheet, unlike a metal that is evaporated straight onto one. The free sheet's edges are moved rigidly, which leaves out the contact's screening of the gap and the mixing of their states. Barriers read from transistors can be far lower. Only pure Fe, Co and Ni have spin, and no charge density wave is looked for, though a contact's free top layer can relax into one. The sheet can shift one thin slab's work function by up to about 0.3 eV.", "caution": "Some of these results are doubtful; see the notes after them.", "definitions": "The electron barrier is the sheet's conduction edge less the Fermi level, and the hole barrier the Fermi level less its valence edge. The spacing is between the two facing planes of atoms. The work of separation parts the two without letting either relax.", "free_sheet": {"structure": "honeycomb", "lattice_A": [2.499, 2.499], "ionisation_energy_eV": 6.576, "electron_affinity_eV": 0.955}, "values": {"electron_barrier_eV": 2.014, "hole_barrier_eV": 3.607, "work_function_of_slab_underside_eV": 4.158, "vacuum_level_change_on_adding_sheet_eV": -0.711, "rigid_work_of_separation_J_per_m2": 1.619, "spacing_between_outer_planes_A": 2.238}, "cells": [{"contact_thickness": "6 planes", "contact_strains": [0.0099, -0.0222], "area_A2": 86.56, "weight": 0.5, "values": {"electron_barrier_eV": 2.018, "hole_barrier_eV": 3.603, "work_function_of_slab_underside_eV": 4.138, "vacuum_level_change_on_adding_sheet_eV": -0.693, "rigid_work_of_separation_J_per_m2": 1.613, "spacing_between_outer_planes_A": 2.241}, "largest_force_eV_per_A": 0.032, "structure_from_learned_potential": {"cell_A": [[-2.499, 8.658, 0.0], [-9.998, 0.0, 0.0], [0.0, 0.0, 23.561]], "symbols": ["B", "N", "B", "N", "B", "N", "B", "N", "B", "N", "B", "N", "B", "N", "B", "N", "B", "N", "B", "N", "B", "N", "B", "N", "B", "N", "B", "N", "B", "N", "B", "N", "Cr", "Cr", "Cr", "Cr", "Cr", "Cr", "Cr", "Cr", "Cr", "Cr", "Cr", "Cr", "Cr", "Cr", "Cr", "Cr", "Cr", "Cr", "Cr", "Cr", "Cr", "Cr", "Cr", "Cr", "Cr", "Cr", "Cr", "Cr", "Cr", "Cr", "Cr", "Cr", "Cr", "Cr", "Cr", "Cr", "Cr", "Cr", "Cr", "Cr", "Cr", "Cr", "Cr", "Cr", "Cr", "Cr", "Cr", "Cr", "Cr", "Cr", "Cr", "Cr", "Cr", "Cr", "Cr", "Cr", "Cr", "Cr", "Cr", "Cr", "Cr", "Cr", "Cr", "Cr", "Cr", "Cr"], "positions_A": [[-18.734, 6.786, 15.821], [-18.719, 8.229, 15.992], [-19.99, 8.95, 15.8], [-19.972, 10.4, 16.039], [-21.226, 11.116, 16.129], [-21.233, 12.569, 16.076], [-22.485, 13.293, 16.218], [-22.506, 14.738, 16.085], [-16.195, 6.809, 15.806], [-16.185, 8.282, 15.953], [-17.47, 8.964, 15.867], [-17.42, 10.426, 15.918], [-18.716, 11.114, 15.845], [-18.679, 12.569, 15.9], [-19.969, 13.278, 15.831], [-19.954, 14.725, 15.941], [-13.696, 6.812, 16.3], [-13.706, 8.256, 16.336], [-14.933, 8.983, 16.114], [-14.91, 10.438, 16.166], [-16.168, 11.152, 15.983], [-16.162, 12.606, 16.114], [-17.42, 13.311, 15.881], [-17.428, 14.77, 16.03], [-11.245, 6.812, 16.259], [-11.261, 8.249, 16.115], [-12.462, 8.992, 16.378], [-12.446, 10.421, 16.492], [-13.68, 11.155, 16.448], [-13.697, 12.589, 16.561], [-14.936, 13.313, 16.418], [-14.965, 14.75, 16.516], [-4.764, 6.886, 13.934], [-3.202, 4.557, 13.94], [-1.655, 2.231, 13.921], [0.195, -0.143, 13.963], [-8.717, 8.093, 13.902], [-7.207, 5.766, 13.87], [-5.599, 3.298, 13.881], [-3.871, 0.624, 13.918], [-10.64, 6.16, 13.954], [-9.15, 3.855, 13.947], [-7.655, 1.649, 13.947], [-2.825, 6.674, 12.665], [-1.242, 4.316, 12.664], [-9.671, 1.954, 12.639], [-10.594, 8.265, 12.564], [-6.708, 7.514, 12.536], [-5.123, 5.142, 12.578], [-3.513, 2.76, 12.644], [-1.92, 0.378, 12.644], [-8.997, 5.929, 12.527], [-7.395, 3.586, 12.556], [-5.792, 1.224, 12.538], [-10.907, 6.297, 11.078], [-9.316, 3.936, 11.078], [-7.726, 1.574, 11.078], [-8.634, 7.871, 11.078], [-4.772, 7.084, 11.078], [-3.181, 4.723, 11.078], [-1.59, 2.361, 11.078], [0.0, 0.0, 11.078], [-7.044, 5.51, 11.078], [-5.453, 3.148, 11.078], [-3.863, 0.787, 11.078], [-8.975, 5.903, 9.735], [-7.385, 3.542, 9.735], [-5.794, 1.181, 9.735], [-6.703, 7.478, 9.735], [-2.84, 6.69, 9.735], [-1.25, 4.329, 9.735], [-9.657, 1.968, 9.735], [-10.566, 8.265, 9.735], [-5.112, 5.116, 9.735], [-3.522, 2.755, 9.735], [-1.931, 0.394, 9.735], [-7.044, 5.51, 8.176], [-5.453, 3.148, 8.176], [-3.863, 0.787, 8.176], [-4.772, 7.084, 8.176], [-10.907, 6.297, 8.176], [-9.316, 3.936, 8.176], [-7.726, 1.574, 8.176], [-8.634, 7.871, 8.176], [-3.181, 4.723, 8.176], [-1.59, 2.361, 8.176], [0.0, 0.0, 8.176], [-5.112, 5.116, 7.0], [-3.522, 2.755, 7.0], [-1.931, 0.394, 7.0], [-2.84, 6.69, 7.0], [-8.975, 5.903, 7.0], [-7.385, 3.542, 7.0], [-5.794, 1.181, 7.0], [-6.703, 7.478, 7.0], [-1.25, 4.329, 7.0], [-9.657, 1.968, 7.0], [-10.566, 8.265, 7.0]]}, "structure_after_dft": {"cell_A": [[-2.499, 8.658, 0.0], [-9.998, 0.0, 0.0], [0.0, 0.0, 23.561]], "symbols": ["B", "N", "B", "N", "B", "N", "B", "N", "B", "N", "B", "N", "B", "N", "B", "N", "B", "N", "B", "N", "B", "N", "B", "N", "B", "N", "B", "N", "B", "N", "B", "N", "Cr", "Cr", "Cr", "Cr", "Cr", "Cr", "Cr", "Cr", "Cr", "Cr", "Cr", "Cr", "Cr", "Cr", "Cr", "Cr", "Cr", "Cr", "Cr", "Cr", "Cr", "Cr", "Cr", "Cr", "Cr", "Cr", "Cr", "Cr", "Cr", "Cr", "Cr", "Cr", "Cr", "Cr", "Cr", "Cr", "Cr", "Cr", "Cr", "Cr", "Cr", "Cr", "Cr", "Cr", "Cr", "Cr", "Cr", "Cr", "Cr", "Cr", "Cr", "Cr", "Cr", "Cr", "Cr", "Cr", "Cr", "Cr", "Cr", "Cr", "Cr", "Cr", "Cr", "Cr", "Cr", "Cr"], "positions_A": [[-18.752, 6.87, 15.795], [-18.738, 8.32, 15.95], [-20.015, 9.046, 15.818], [-19.987, 10.493, 16.026], [-21.25, 11.206, 16.11], [-21.25, 12.661, 16.069], [-22.505, 13.384, 16.231], [-22.535, 14.829, 16.071], [-16.204, 6.917, 15.778], [-16.206, 8.391, 15.982], [-17.486, 9.076, 15.914], [-17.444, 10.527, 16.029], [-18.723, 11.213, 15.926], [-18.682, 12.663, 15.92], [-19.976, 13.368, 15.839], [-19.965, 14.814, 15.917], [-13.72, 6.915, 16.372], [-13.742, 8.355, 16.509], [-14.951, 9.084, 16.211], [-14.933, 10.542, 16.234], [-16.191, 11.253, 16.053], [-16.159, 12.709, 16.113], [-17.411, 13.418, 15.803], [-17.432, 14.888, 15.991], [-11.276, 6.904, 16.279], [-11.296, 8.344, 16.133], [-12.494, 9.082, 16.457], [-12.468, 10.514, 16.526], [-13.698, 11.254, 16.521], [-13.71, 12.685, 16.628], [-14.949, 13.412, 16.472], [-14.989, 14.847, 16.588], [-4.814, 6.856, 13.862], [-3.272, 4.464, 13.892], [-1.772, 2.265, 13.888], [0.257, -0.192, 13.908], [-8.762, 8.144, 13.851], [-7.293, 5.803, 13.854], [-5.673, 3.453, 13.918], [-3.783, 0.472, 13.915], [-10.641, 6.079, 13.918], [-9.117, 3.831, 13.923], [-7.677, 1.693, 13.886], [-2.804, 6.661, 12.625], [-1.229, 4.307, 12.604], [-9.65, 1.947, 12.595], [-10.594, 8.262, 12.521], [-6.703, 7.5, 12.496], [-5.132, 5.139, 12.528], [-3.492, 2.73, 12.61], [-1.906, 0.338, 12.604], [-8.998, 5.942, 12.479], [-7.391, 3.601, 12.504], [-5.798, 1.226, 12.546], [-10.907, 6.297, 11.064], [-9.316, 3.936, 11.064], [-7.726, 1.574, 11.064], [-8.634, 7.871, 11.064], [-4.772, 7.084, 11.064], [-3.181, 4.723, 11.064], [-1.59, 2.361, 11.064], [0.0, 0.0, 11.064], [-7.044, 5.51, 11.064], [-5.453, 3.148, 11.064], [-3.863, 0.787, 11.064], [-8.975, 5.903, 9.721], [-7.385, 3.542, 9.721], [-5.794, 1.181, 9.721], [-6.703, 7.478, 9.721], [-2.84, 6.69, 9.721], [-1.25, 4.329, 9.721], [-9.657, 1.968, 9.721], [-10.566, 8.265, 9.721], [-5.112, 5.116, 9.721], [-3.522, 2.755, 9.721], [-1.931, 0.394, 9.721], [-7.044, 5.51, 8.219], [-5.453, 3.148, 8.219], [-3.863, 0.787, 8.219], [-4.772, 7.084, 8.219], [-10.907, 6.297, 8.219], [-9.316, 3.936, 8.219], [-7.726, 1.574, 8.219], [-8.634, 7.871, 8.219], [-3.181, 4.723, 8.219], [-1.59, 2.361, 8.219], [0.0, 0.0, 8.219], [-5.112, 5.116, 6.976], [-3.522, 2.755, 6.976], [-1.931, 0.394, 6.976], [-2.84, 6.69, 6.976], [-8.975, 5.903, 6.976], [-7.385, 3.542, 6.976], [-5.794, 1.181, 6.976], [-6.703, 7.478, 6.976], [-1.25, 4.329, 6.976], [-9.657, 1.968, 6.976], [-10.566, 8.265, 6.976]]}}, {"contact_thickness": "7 planes", "contact_strains": [0.0099, -0.0222], "area_A2": 86.56, "weight": 0.5, "values": {"electron_barrier_eV": 2.01, "hole_barrier_eV": 3.61, "work_function_of_slab_underside_eV": 4.178, "vacuum_level_change_on_adding_sheet_eV": -0.729, "rigid_work_of_separation_J_per_m2": 1.625, "spacing_between_outer_planes_A": 2.234}, "largest_force_eV_per_A": 0.03, "structure_from_learned_potential": {"cell_A": [[-2.499, 8.658, 0.0], [-9.998, 0.0, 0.0], [0.0, 0.0, 24.995]], "symbols": ["B", "N", "B", "N", "B", "N", "B", "N", "B", "N", "B", "N", "B", "N", "B", "N", "B", "N", "B", "N", "B", "N", "B", "N", "B", "N", "B", "N", "B", "N", "B", "N", "Cr", "Cr", "Cr", "Cr", "Cr", "Cr", "Cr", "Cr", "Cr", "Cr", "Cr", "Cr", "Cr", "Cr", "Cr", "Cr", "Cr", "Cr", "Cr", "Cr", "Cr", "Cr", "Cr", "Cr", "Cr", "Cr", "Cr", "Cr", "Cr", "Cr", "Cr", "Cr", "Cr", "Cr", "Cr", "Cr", "Cr", "Cr", "Cr", "Cr", "Cr", "Cr", "Cr", "Cr", "Cr", "Cr", "Cr", "Cr", "Cr", "Cr", "Cr", "Cr", "Cr", "Cr", "Cr", "Cr", "Cr", "Cr", "Cr", "Cr", "Cr", "Cr", "Cr", "Cr", "Cr", "Cr", "Cr", "Cr", "Cr", "Cr", "Cr", "Cr", "Cr", "Cr", "Cr", "Cr", "Cr"], "positions_A": [[-12.758, 4.841, 17.878], [-12.776, 6.273, 17.995], [-14.014, 6.998, 17.854], [-14.045, 8.434, 17.953], [-15.274, 9.156, 17.735], [-15.283, 10.6, 17.768], [-16.51, 11.327, 17.548], [-16.487, 12.782, 17.595], [-10.305, 4.803, 17.571], [-10.312, 6.256, 17.524], [-11.564, 6.981, 17.662], [-11.586, 8.425, 17.547], [-12.824, 9.155, 17.701], [-12.839, 10.593, 17.554], [-14.039, 11.336, 17.812], [-14.025, 12.764, 17.925], [-7.795, 4.8, 17.284], [-7.759, 6.255, 17.356], [-9.047, 6.967, 17.292], [-9.032, 8.411, 17.41], [-10.312, 9.132, 17.264], [-10.298, 10.576, 17.45], [-11.567, 11.296, 17.25], [-11.55, 12.745, 17.491], [-5.248, 4.837, 17.413], [-5.241, 6.291, 17.545], [-6.502, 6.996, 17.33], [-6.509, 8.455, 17.473], [-7.777, 9.151, 17.264], [-7.763, 10.625, 17.392], [-9.05, 11.307, 17.313], [-8.998, 12.768, 17.353], [-4.788, 6.912, 15.382], [-3.247, 4.586, 15.36], [-1.361, 2.204, 15.409], [0.362, -0.149, 15.418], [-8.86, 8.161, 15.328], [-7.218, 5.691, 15.324], [-5.47, 2.977, 15.36], [-3.868, 0.57, 15.38], [-10.71, 6.202, 15.403], [-9.233, 4.002, 15.407], [-7.822, 1.791, 15.365], [-2.826, 6.673, 14.084], [-1.26, 4.309, 14.056], [-9.684, 1.965, 13.97], [-10.584, 8.289, 13.896], [-6.722, 7.509, 13.991], [-5.106, 5.125, 14.068], [-3.511, 2.736, 14.065], [-1.913, 0.373, 14.089], [-8.986, 5.952, 13.962], [-7.382, 3.592, 13.948], [-5.806, 1.218, 13.949], [-10.907, 6.297, 12.538], [-9.316, 3.936, 12.538], [-7.726, 1.574, 12.538], [-8.634, 7.871, 12.538], [-4.772, 7.084, 12.538], [-3.181, 4.723, 12.538], [-1.59, 2.361, 12.538], [0.0, 0.0, 12.538], [-7.044, 5.51, 12.538], [-5.453, 3.148, 12.538], [-3.863, 0.787, 12.538], [-8.975, 5.903, 11.114], [-7.385, 3.542, 11.114], [-5.794, 1.181, 11.114], [-6.703, 7.478, 11.114], [-2.84, 6.69, 11.114], [-1.25, 4.329, 11.114], [-9.657, 1.968, 11.114], [-10.566, 8.265, 11.114], [-5.112, 5.116, 11.114], [-3.522, 2.755, 11.114], [-1.931, 0.394, 11.114], [-7.044, 5.51, 9.717], [-5.453, 3.148, 9.717], [-3.863, 0.787, 9.717], [-4.772, 7.084, 9.717], [-10.907, 6.297, 9.717], [-9.316, 3.936, 9.717], [-7.726, 1.574, 9.717], [-8.634, 7.871, 9.717], [-3.181, 4.723, 9.717], [-1.59, 2.361, 9.717], [0.0, 0.0, 9.717], [-5.112, 5.116, 8.184], [-3.522, 2.755, 8.184], [-1.931, 0.394, 8.184], [-2.84, 6.69, 8.184], [-8.975, 5.903, 8.184], [-7.385, 3.542, 8.184], [-5.794, 1.181, 8.184], [-6.703, 7.478, 8.184], [-1.25, 4.329, 8.184], [-9.657, 1.968, 8.184], [-10.566, 8.265, 8.184], [-3.181, 4.723, 7.0], [-1.59, 2.361, 7.0], [0.0, 0.0, 7.0], [-10.907, 6.297, 7.0], [-7.044, 5.51, 7.0], [-5.453, 3.148, 7.0], [-3.863, 0.787, 7.0], [-4.772, 7.084, 7.0], [-9.316, 3.936, 7.0], [-7.726, 1.574, 7.0], [-8.634, 7.871, 7.0]]}, "structure_after_dft": {"cell_A": [[-2.499, 8.658, 0.0], [-9.998, 0.0, 0.0], [0.0, 0.0, 24.995]], "symbols": ["B", "N", "B", "N", "B", "N", "B", "N", "B", "N", "B", "N", "B", "N", "B", "N", "B", "N", "B", "N", "B", "N", "B", "N", "B", "N", "B", "N", "B", "N", "B", "N", "Cr", "Cr", "Cr", "Cr", "Cr", "Cr", "Cr", "Cr", "Cr", "Cr", "Cr", "Cr", "Cr", "Cr", "Cr", "Cr", "Cr", "Cr", "Cr", "Cr", "Cr", "Cr", "Cr", "Cr", "Cr", "Cr", "Cr", "Cr", "Cr", "Cr", "Cr", "Cr", "Cr", "Cr", "Cr", "Cr", "Cr", "Cr", "Cr", "Cr", "Cr", "Cr", "Cr", "Cr", "Cr", "Cr", "Cr", "Cr", "Cr", "Cr", "Cr", "Cr", "Cr", "Cr", "Cr", "Cr", "Cr", "Cr", "Cr", "Cr", "Cr", "Cr", "Cr", "Cr", "Cr", "Cr", "Cr", "Cr", "Cr", "Cr", "Cr", "Cr", "Cr", "Cr", "Cr", "Cr", "Cr"], "positions_A": [[-12.778, 4.98, 17.957], [-12.791, 6.41, 18.078], [-14.03, 7.137, 17.922], [-14.07, 8.572, 18.036], [-15.298, 9.297, 17.8], [-15.318, 10.738, 17.91], [-16.528, 11.468, 17.608], [-16.506, 12.927, 17.646], [-10.333, 4.932, 17.562], [-10.335, 6.385, 17.512], [-11.591, 7.109, 17.668], [-11.618, 8.555, 17.52], [-12.855, 9.288, 17.728], [-12.87, 10.727, 17.591], [-14.072, 11.468, 17.89], [-14.046, 12.898, 17.976], [-7.807, 4.938, 17.343], [-7.767, 6.388, 17.343], [-9.063, 7.091, 17.278], [-9.05, 8.538, 17.352], [-10.338, 9.252, 17.241], [-10.321, 10.702, 17.382], [-11.598, 11.427, 17.279], [-11.57, 12.874, 17.464], [-5.269, 4.98, 17.463], [-5.239, 6.434, 17.551], [-6.493, 7.139, 17.235], [-6.514, 8.609, 17.424], [-7.787, 9.296, 17.208], [-7.785, 10.773, 17.396], [-9.068, 11.457, 17.305], [-9.024, 12.912, 17.427], [-4.833, 6.816, 15.348], [-3.38, 4.622, 15.339], [-1.348, 2.173, 15.344], [0.275, -0.2, 15.363], [-8.852, 8.165, 15.289], [-7.222, 5.801, 15.341], [-5.365, 2.847, 15.332], [-3.899, 0.523, 15.3], [-10.73, 6.213, 15.363], [-9.276, 4.081, 15.332], [-7.835, 1.846, 15.288], [-2.816, 6.661, 14.027], [-1.246, 4.304, 14.018], [-9.687, 1.962, 13.955], [-10.589, 8.3, 13.906], [-6.726, 7.503, 13.932], [-5.098, 5.092, 14.017], [-3.497, 2.698, 14.008], [-1.893, 0.354, 14.048], [-8.986, 5.96, 13.933], [-7.399, 3.592, 13.959], [-5.807, 1.201, 13.907], [-10.907, 6.297, 12.522], [-9.316, 3.936, 12.522], [-7.726, 1.574, 12.522], [-8.634, 7.871, 12.522], [-4.772, 7.084, 12.522], [-3.181, 4.723, 12.522], [-1.59, 2.361, 12.522], [0.0, 0.0, 12.522], [-7.044, 5.51, 12.522], [-5.453, 3.148, 12.522], [-3.863, 0.787, 12.522], [-8.975, 5.903, 11.112], [-7.385, 3.542, 11.112], [-5.794, 1.181, 11.112], [-6.703, 7.478, 11.112], [-2.84, 6.69, 11.112], [-1.25, 4.329, 11.112], [-9.657, 1.968, 11.112], [-10.566, 8.265, 11.112], [-5.112, 5.116, 11.112], [-3.522, 2.755, 11.112], [-1.931, 0.394, 11.112], [-7.044, 5.51, 9.72], [-5.453, 3.148, 9.72], [-3.863, 0.787, 9.72], [-4.772, 7.084, 9.72], [-10.907, 6.297, 9.72], [-9.316, 3.936, 9.72], [-7.726, 1.574, 9.72], [-8.634, 7.871, 9.72], [-3.181, 4.723, 9.72], [-1.59, 2.361, 9.72], [0.0, 0.0, 9.72], [-5.112, 5.116, 8.248], [-3.522, 2.755, 8.248], [-1.931, 0.394, 8.248], [-2.84, 6.69, 8.248], [-8.975, 5.903, 8.248], [-7.385, 3.542, 8.248], [-5.794, 1.181, 8.248], [-6.703, 7.478, 8.248], [-1.25, 4.329, 8.248], [-9.657, 1.968, 8.248], [-10.566, 8.265, 8.248], [-3.181, 4.723, 6.99], [-1.59, 2.361, 6.99], [0.0, 0.0, 6.99], [-10.907, 6.297, 6.99], [-7.044, 5.51, 6.99], [-5.453, 3.148, 6.99], [-3.863, 0.787, 6.99], [-4.772, 7.084, 6.99], [-9.316, 3.936, 6.99], [-7.726, 1.574, 6.99], [-8.634, 7.871, 6.99]]}}], "notes_on_the_results": {"notes": ["in the first cell, the contact's top atoms have rearranged, by up to 0.41 Å over the learned potential's relaxation and DFT's, while the slab's underside was held flat, so the barriers and the step in the vacuum level include any change that this makes in the contact", "in the first cell, the atoms of the sheet's lowest plane lie from 1.89 to 2.74 Å over the contact's top plane, and the barriers are means over places that differ by up to 0.46 eV", "in the second cell, the atoms of the sheet's lowest plane lie from 1.88 to 2.75 Å over the contact's top plane, and the barriers are means over places that differ by up to 0.48 eV", "the sheet is chemically bound, by over 1 J/m², so mixed states may lie in its gap, and the barriers only say where the free sheet's edges would lie"]}, "run_times": ["starting structure from the learned potential PET-MAD, 2 runs (98 to 109 atoms): 87 to 97 s each on 16 vCPUs (Intel Xeon).", "r²SCAN+rVV10 relaxation in our DFT code, 2 runs (98 to 109 atoms): 614 to 1,367 s each on 60 vCPUs (AMD EPYC, Intel Xeon).", "r²SCAN+rVV10 single point in our DFT code, 2 runs (98 to 109 atoms): 142 to 152 s each on 60 vCPUs (AMD EPYC).", "r²SCAN+rVV10 single points on the whole and its two parts in our DFT code, 2 runs (98 to 109 atoms): 95 to 118 s each on 60 vCPUs (AMD EPYC)."]}